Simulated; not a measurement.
{"formula": "K2ScSi4O10F", "space_group": "I4/m", "property": "Seebeck coefficient against doping and temperature", "of": {"carriers": "electrons"}, "method": {"name": "Boltzmann equation at a constant relaxation time, on r²SCAN's bands with spin–orbit coupling", "program": "The DFT code and BoltzTraP2 26.3.1", "known_error": "In our only tests with gaps over 1 eV in r²SCAN, on three oxides and TiCoSb, whose gaps reach 2.2 eV, it fell short of all 14 measured coefficients, typically by a third."}, "notes": ["BoltzTraP2 interpolated the bands from 80 k-points that symmetry leaves distinct, and misses further points near the edges by about 2 meV.", "Each mass is that of one parabolic band with as many electrons and the same conductivity or Seebeck coefficient.", "The values without an axis are for grains of all orientations side by side.", "While one sign of carrier conducts, the coefficient depends on how the relaxation time changes with energy, and not on its length. The second set of values has scattering in proportion to the density of states, which in doped crystals missed measurements by more, nearly always falling short, and sometimes had the wrong sign.", "The highest power factor is sought among the dopings of 10¹⁷ to 10²¹ per cm³ that give the coefficient the carriers' own sign, and leave the Fermi level within 0.5 eV of the gap.", "Doping only moves the Fermi level in the static crystal's bands, which is crude at 10²¹ per cm³. Phonon drag and polarons are left out, and whether the crystal can be so doped or so heated isn't calculated.", "The remaining notes are on the crystal's structure and ground state.", "The gap in r²SCAN is typically 20 to 30% too narrow, by our tests."], "values": {"net_doping_per_cm3": [1e+18, 1e+19, 1e+20, 1e+21], "seebeck_coefficient_microvolt_per_K": {"300 K": [-413, -222, -75, -26], "600 K": [-504, -308, -132, -53], "900 K": [-564, -367, -184, -81]}, "seebeck_coefficient_with_scattering_by_density_of_states_microvolt_per_K": {"300 K": [-364, -178, -51, 83], "600 K": [-455, -261, -94, 52], "900 K": [-510, -314, -131, 22]}, "seebeck_coefficient_by_axis_microvolt_per_K": {"a": {"300 K": [-413, -221, -75, 10], "600 K": [-503, -307, -129, -16], "900 K": [-557, -360, -174, -48]}, "c": {"300 K": [-413, -222, -74, -64], "600 K": [-506, -310, -136, -94], "900 K": [-576, -380, -202, -118]}}, "conductivity_over_relaxation_time_1e18_per_ohm_m_s": {"300 K": [0.052, 0.51, 5.0, 22], "600 K": [0.05, 0.5, 4.8, 21], "900 K": [0.044, 0.43, 4.0, 19]}, "conductivity_over_relaxation_time_by_axis_1e18_per_ohm_m_s": {"a": {"300 K": [0.051, 0.51, 4.9, 17], "600 K": [0.049, 0.49, 4.7, 17], "900 K": [0.042, 0.42, 3.8, 15]}, "c": {"300 K": [0.053, 0.53, 5.1, 32], "600 K": [0.052, 0.51, 5.0, 30], "900 K": [0.046, 0.46, 4.3, 27]}}, "fermi_level_above_the_conduction_band_bottom_eV": {"300 K": [-0.06, 0.01, 0.14, 0.45], "600 K": [-0.17, -0.05, 0.12, 0.4], "900 K": [-0.32, -0.13, 0.08, 0.36]}, "conductivity_mass_in_electron_masses": {"300 K": [0.55, 0.55, 0.57, 1.3], "600 K": [0.56, 0.57, 0.59, 1.3], "900 K": [0.64, 0.65, 0.7, 1.5]}, "seebeck_mass_in_electron_masses": {"300 K": [0.54, 0.54, 0.56, 0.87], "600 K": [0.54, 0.54, 0.55, 0.89], "900 K": [0.58, 0.58, 0.6, 0.93]}, "highest_power_factor_over_relaxation_time_1e10_W_per_m_K2_s": {"300 K": 3.0, "600 K": 8.3, "900 K": 14}, "doping_at_that_power_factor_per_cm3": {"300 K": 4e+19, "600 K": 9e+19, "900 K": 2e+20}, "seebeck_coefficient_at_that_power_factor_microvolt_per_K": {"300 K": -130, "600 K": -139, "900 K": -148}, "gap_of_these_bands_eV": 5.42}, "structure": {"cell": {"a": 11.221, "c": 8.169}, "sites": [["K", "8h", 0.1832, 0.1819, 0], ["Sc", "4e", 0, 0, 0.2551], ["Si", "16i", 0.0112, 0.6863, 0.3084], ["O", "8h", 0.183, 0.4466, 0], ["O", "16i", 0.0014, 0.1842, 0.2348], ["O", "16i", 0.1138, 0.6149, 0.2048], ["F", "2a", 0, 0, 0], ["F", "2b", 0, 0, 0.5]], "relaxed_in": "r²SCAN", "starting_structure": "a measured one from the Crystallography Open Database"}, "ground_state": {"method": "r²SCAN", "program": "dft", "energy_above_hull_meV_per_atom": 0, "magnetic_order": "none"}, "notes_on_the_results": {"notes": ["The bands have a gap of 5.42 eV, against a gap of 5.42 eV without spin–orbit coupling.", "Within 0.3 eV of their bottom, the conduction bands have minima at Γ (one valley)."]}, "run_times": {"this_property": ["r²SCAN+SOC single point with band energies, 3 runs (36 atoms, 3×3×3 k-mesh): from 19 s (bands at 21 k-points) to 2.3 min (bands at 77 k-points) on 16 vCPUs, summing to 3.2 min.", "BoltzTraP2, band interpolation and Boltzmann transport (36 atoms, 22 bands, 80 irreducible k-points): 5 s on 4 vCPUs (AMD EPYC).", "BoltzTraP2, band interpolation and search for valleys (36 atoms, 22 bands, 80 irreducible k-points): 2 s on 4 vCPUs (AMD EPYC).", "Together these used 52 vCPU-minutes."]}}